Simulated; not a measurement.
{"material": "amorphous SiO₂/largely crystalline HfO₂ with an oxide layer of Al", "family": "dipole layers between amorphous silica and largely crystalline hafnia", "design": {"dopant": "Al", "codopant": null, "share": 50}, "added_cations_1e14_per_cm2": {"Al": 7.26}, "method": "Learned potentials made this structure. NEP89 quenched the two films, and PET-MAD relaxed them, and then, with every mass set to 25 u, melted the middle of the stack at 5000 K, held it at 3200 K for 4.5 ps, cooled it to 1400 K in 9 ps and then to 100 K, and relaxed it. r²SCAN at 500 eV (PAW, Γ point, dipole correction) then relaxed it for up to 12 steps, towards 0.12 eV/Å. Atoms tagged 0 stayed where the potentials put them, and those tagged 2 moved as one body. The undoped stacks' and crystalline oxides' values were calculated beforehand in the DFT code, with the same PAW files. A threshold shift is the vacuum step of a blank, which is the same stack with a layer of HfO₂, less this stack's.", "check_against_measurements": "This method missed its check: for six elements, differences between mean shifts were 0.32 V off, where 0.25 was allowed and predicting no change gives 0.44. That supports a large change's direction, and not its size. The other quantities are unchecked. Measured with Al alone, in other stacks: +40 mV for each 10¹⁴/cm² (Suarez-Segovia et al., IEEE Electron Device Letters), and +0.12 V for 0.56 nm of its oxide (Zheng et al., IEEE Transactions on Electron Devices, 2022).", "limits": "There is no silicon channel, gate metal or fixed charge, and the layer was put at the interface by hand. The potentials have no explicit long-range electrostatics. PET-MAD's energies favour large dipoles more than r²SCAN's do, so it probably exaggerates differences between layers. The slab's free faces can set its gap. The melt's height is fixed by an assumed volume for each oxide, which the added thickness mostly repeats.", "note": "This is one small glass. Its step scatters from glass to glass by 0.6 to 1.2 V, depending on the layer, so only the mean of many is a prediction. A state's shares are as the DFT code divides it among the atoms, and another division would give other shares.", "zero_of_the_shifts": "The blank only adds HfO₂ to HfO₂, which should shift nothing, yet its vacuum step lies 0.26 ± 0.05 V from that of the stack with no layer, for an unknown cause. So the zero of these shifts is unsure by about that much, and those from the blank were mostly more negative than the measured ones.", "threshold_shift_of_all_cells_V": {"mean": 0.183, "standard_error": 0.08, "cells": 128, "mean_from_the_stack_with_no_layer": 0.448}, "r2SCAN": {"vacuum_step_hafnia_less_silica_eV": -1.401, "slab_gap_eV": 3.922, "highest_filled_state_shares": {"O": 0.95, "Si": 0.02, "Hf": 0.01, "Al": 0.02}, "lowest_empty_state_shares": {"O": 0.39, "Si": 0.0, "Hf": 0.61, "Al": 0.0}, "threshold_shift_V": 0.394, "largest_force_left_eV_per_angstrom": 0.107, "dopants": {"Al": {"effective_coordination_number": 3.94, "oxygen_bond_angstrom": 1.77, "share_of_its_oxygens_on_Si": 0.52, "share_of_its_oxygens_on_Hf": 0.39}}, "Si_O_Si_bridges": 40, "oxygens_on_one_Si": 15, "O_O_bonds": 0}, "structure_from_the_learned_potentials": {"cell_angstrom": [10.5, 10.5, 28.0], "elements": "O Si O Si O O O O O O Si O Si O O O O Si O Si O O O Si O O Si O O O O Si Si Si O O Si O Si O O O O O O O Si Si Si O Si O Si Si O Si O O O O Si O Si Si O O O O O O Si O O Hf O O Hf Hf Hf Hf O Hf O O Hf O Hf Hf Hf Hf O Hf O O O Hf O O Hf Hf O O O O O O O O O O O Hf Hf O O O O O Hf O Hf Hf O Hf Hf O O O Hf O O O O O O O Hf O O O O O O O O Al Al O Al O Al O Al O O O Al O Al O O Al O O", "tags": "01110011101001001010010001100110000011100011000111010000011110111111101121121222211212222111122112211222212212121121222121121112222112111112121111111111111111111111", "positions_angstrom": [[3.092, 1.121, 7.382], [1.663, 6.421, 10.91], [5.312, 5.566, 9.591], [5.712, 9.358, 10.617], [2.183, 6.984, 5.591], [3.866, 6.94, 7.631], [1.562, 2.122, 9.446], [9.915, 8.489, 9.393], [2.478, 10.085, 12.241], [9.058, 6.115, 8.3], [2.712, 9.483, 10.759], [5.565, 9.463, 7.224], [1.804, 0.98, 8.347], [0.2, 6.125, 10.287], [3.583, 2.873, 5.568], [0.832, 9.074, 6.229], [4.672, 7.345, 13.494], [8.568, 6.41, 6.79], [2.214, 10.195, 9.365], [7.041, 9.083, 7.785], [3.903, 4.361, 7.865], [1.786, 5.682, 12.271], [1.005, 6.893, 7.902], [4.42, 4.039, 6.351], [9.868, 6.897, 5.9], [6.244, 5.763, 11.976], [6.341, 1.8, 11.276], [9.535, 0.22, 5.221], [8.294, 2.97, 7.85], [0.064, 0.319, 10.802], [4.163, 8.833, 10.444], [8.001, 0.454, 5.754], [0.483, 0.132, 5.956], [3.167, 1.306, 5.777], [6.786, 10.088, 5.016], [8.024, 4.979, 6.167], [3.875, 3.742, 15.021], [7.386, 7.34, 13.776], [6.094, 7.169, 12.79], [7.524, 7.674, 7.032], [7.779, 2.079, 5.575], [0.487, 0.898, 7.403], [6.757, 9.053, 9.382], [9.01, 2.374, 14.722], [7.997, 10.326, 7.283], [5.934, 3.531, 6.557], [3.774, 6.914, 5.987], [8.268, 3.024, 9.484], [0.489, 1.989, 10.682], [1.513, 8.231, 10.891], [7.532, 3.424, 6.499], [5.558, 3.257, 11.151], [3.947, 5.738, 8.738], [5.308, 9.598, 5.627], [4.627, 8.132, 5.275], [0.841, 7.464, 6.378], [4.285, 0.281, 5.209], [7.384, 1.784, 10.026], [5.489, 0.434, 10.957], [9.542, 8.686, 12.024], [10.382, 9.199, 10.793], [4.343, 5.45, 5.523], [10.266, 6.924, 8.975], [6.148, 4.738, 10.724], [7.603, 4.4, 10.06], [0.395, 4.269, 14.222], [1.07, 2.684, 11.981], [2.804, 6.044, 9.842], [6.37, 8.501, 11.824], [1.712, 0.873, 5.144], [9.747, 3.708, 15.172], [5.422, 4.341, 15.294], [3.84, 3.097, 20.977], [6.574, 1.431, 17.751], [2.334, 10.23, 17.401], [9.041, 8.343, 22.932], [1.432, 8.362, 17.42], [10.338, 3.092, 22.56], [2.426, 8.344, 21.459], [5.09, 3.092, 22.562], [6.561, 10.092, 21.17], [6.546, 8.227, 17.555], [6.503, 1.308, 15.526], [9.09, 6.591, 20.974], [9.184, 10.028, 18.772], [9.041, 1.345, 22.932], [10.338, 6.592, 22.56], [10.339, 10.091, 22.561], [7.675, 1.342, 21.456], [1.597, 4.852, 17.369], [2.642, 8.425, 19.257], [3.836, 2.888, 18.927], [8.577, 10.217, 14.206], [9.09, 10.091, 20.974], [3.792, 8.345, 22.935], [6.602, 4.677, 16.813], [5.332, 8.126, 16.081], [3.791, 4.849, 22.936], [2.425, 4.845, 21.46], [3.996, 6.743, 18.883], [5.424, 3.309, 17.763], [0.982, 4.842, 22.982], [3.791, 1.346, 22.934], [9.041, 4.844, 22.933], [1.313, 6.594, 21.171], [8.681, 4.964, 15.475], [9.092, 3.093, 20.974], [6.234, 8.342, 22.98], [2.983, 4.849, 19.19], [6.563, 3.092, 21.171], [0.999, 0.368, 14.86], [5.089, 10.092, 22.561], [1.163, 1.316, 16.946], [7.969, 8.246, 19.324], [6.234, 1.342, 22.983], [10.471, 8.316, 18.867], [1.312, 3.093, 21.173], [1.312, 10.094, 21.172], [7.676, 4.842, 21.456], [7.985, 1.354, 19.317], [2.425, 1.344, 21.46], [9.296, 6.538, 18.843], [7.871, 3.071, 17.332], [7.675, 8.343, 21.457], [3.901, 10.202, 18.849], [2.617, 6.729, 17.445], [4.958, 0.168, 17.148], [3.84, 10.094, 20.976], [5.089, 6.592, 22.56], [6.562, 6.592, 21.169], [3.841, 6.595, 20.976], [8.015, 4.898, 19.268], [8.057, 6.842, 17.079], [0.983, 8.343, 22.984], [0.028, 3.367, 16.634], [2.682, 1.261, 19.44], [9.264, 3.189, 18.784], [5.212, 1.305, 19.286], [3.773, 2.176, 15.535], [0.983, 1.342, 22.984], [0.144, 6.531, 16.921], [6.234, 4.841, 22.982], [5.152, 8.493, 18.969], [10.362, 1.36, 18.478], [5.646, 6.109, 17.931], [8.568, 8.558, 13.445], [4.814, 0.794, 15.491], [10.294, 9.871, 16.887], [9.278, 6.627, 15.755], [3.268, 3.766, 13.548], [7.724, 1.326, 14.243], [7.599, 10.037, 17.504], [2.371, 10.013, 14.032], [9.719, 2.811, 10.117], [0.047, 4.816, 18.9], [2.346, 8.497, 15.126], [4.13, 8.288, 14.848], [9.704, 8.07, 14.802], [10.042, 9.837, 15.154], [2.901, 4.654, 15.95], [6.998, 1.64, 12.717], [1.64, 4.052, 12.98], [4.126, 10.106, 14.423], [2.22, 2.865, 17.683]]}, "structure_after_r2SCAN": {"cell_angstrom": [10.5, 10.5, 28.0], "elements": "O Si O Si O O O O O O Si O Si O O O O Si O Si O O O Si O O Si O O O O Si Si Si O O Si O Si O O O O O O O Si Si Si O Si O Si Si O Si O O O O Si O Si Si O O O O O O Si O O Hf O O Hf Hf Hf Hf O Hf O O Hf O Hf Hf Hf Hf O Hf O O O Hf O O Hf Hf O O O O O O O O O O O Hf Hf O O O O O Hf O Hf Hf O Hf Hf O O O Hf O O O O O O O Hf O O O O O O O O Al Al O Al O Al O Al O O O Al O Al O O Al O O", "tags": "01110011101001001010010001100110000011100011000111010000011110111111101121121222211212222111122112211222212212121121222121121112222112111112121111111111111111111111", "positions_angstrom": [[3.092, 1.121, 7.382], [1.661, 6.462, 10.87], [5.302, 5.545, 9.606], [5.737, 9.28, 10.583], [2.183, 6.984, 5.591], [3.866, 6.94, 7.631], [1.595, 2.133, 9.429], [9.96, 8.537, 9.283], [2.62, 10.082, 12.118], [9.058, 6.115, 8.3], [2.78, 9.451, 10.654], [5.565, 9.463, 7.224], [1.804, 0.98, 8.347], [0.184, 6.169, 10.285], [3.583, 2.873, 5.568], [0.832, 9.074, 6.229], [4.801, 7.164, 13.455], [8.568, 6.41, 6.79], [2.227, 10.174, 9.304], [7.041, 9.083, 7.785], [3.903, 4.361, 7.865], [1.81, 5.79, 12.264], [1.005, 6.893, 7.902], [4.42, 4.039, 6.351], [9.868, 6.897, 5.9], [6.358, 5.653, 11.937], [6.372, 1.718, 11.17], [9.535, 0.22, 5.221], [8.294, 2.97, 7.85], [0.123, 0.341, 10.785], [4.201, 8.752, 10.33], [8.001, 0.454, 5.754], [0.483, 0.132, 5.956], [3.167, 1.306, 5.777], [6.786, 10.088, 5.016], [8.024, 4.979, 6.167], [4.258, 3.718, 14.62], [7.532, 7.263, 13.671], [6.212, 7.058, 12.727], [7.524, 7.674, 7.032], [7.779, 2.079, 5.575], [0.487, 0.898, 7.403], [6.802, 9.009, 9.374], [9.329, 2.304, 14.337], [7.997, 10.326, 7.283], [5.934, 3.531, 6.557], [3.774, 6.914, 5.987], [8.291, 2.973, 9.464], [0.537, 2.015, 10.672], [1.548, 8.247, 10.814], [7.532, 3.424, 6.499], [5.583, 3.166, 11.063], [3.947, 5.738, 8.738], [5.308, 9.598, 5.627], [4.627, 8.132, 5.275], [0.841, 7.464, 6.378], [4.285, 0.281, 5.209], [7.407, 1.702, 9.922], [5.5, 0.355, 10.908], [9.586, 8.632, 11.86], [10.438, 9.225, 10.684], [4.343, 5.45, 5.523], [10.261, 6.941, 8.953], [6.164, 4.662, 10.68], [7.612, 4.34, 10.015], [0.787, 4.242, 14.226], [1.172, 2.748, 11.924], [2.782, 6.019, 9.814], [6.382, 8.413, 11.78], [1.712, 0.873, 5.144], [10.048, 3.563, 14.974], [5.818, 4.261, 14.923], [4.242, 2.952, 20.661], [6.906, 1.304, 17.465], [2.653, 10.072, 17.137], [9.442, 8.198, 22.615], [1.782, 8.213, 17.126], [10.739, 2.947, 22.243], [2.828, 8.199, 21.142], [5.491, 2.947, 22.245], [6.963, 9.947, 20.853], [6.912, 8.051, 17.301], [6.838, 1.196, 15.284], [9.491, 6.446, 20.658], [9.504, 9.876, 18.483], [9.442, 1.2, 22.615], [10.739, 6.446, 22.243], [10.74, 9.946, 22.244], [8.076, 1.197, 21.14], [1.985, 4.721, 17.021], [3.022, 8.277, 18.95], [4.204, 2.743, 18.597], [8.827, 10.127, 14.035], [9.491, 9.946, 20.658], [4.193, 8.2, 22.619], [6.955, 4.53, 16.49], [5.528, 8.113, 15.966], [4.193, 4.704, 22.619], [2.827, 4.7, 21.144], [4.368, 6.609, 18.569], [5.757, 3.178, 17.412], [1.383, 4.697, 22.666], [4.193, 1.2, 22.618], [9.442, 4.699, 22.616], [1.714, 6.449, 20.854], [8.975, 4.815, 15.244], [9.493, 2.948, 20.657], [6.636, 8.196, 22.663], [3.369, 4.703, 18.858], [6.964, 2.947, 20.854], [1.255, 0.304, 14.671], [5.49, 9.946, 22.244], [1.484, 1.163, 16.748], [8.333, 8.095, 19.024], [6.635, 1.197, 22.666], [10.827, 8.154, 18.572], [1.713, 2.948, 20.856], [1.714, 9.949, 20.855], [8.077, 4.697, 21.14], [8.35, 1.212, 19.008], [2.826, 1.199, 21.144], [9.691, 6.375, 18.54], [8.208, 2.921, 17.036], [8.076, 8.198, 21.14], [4.262, 10.061, 18.543], [2.971, 6.593, 17.146], [5.164, 0.239, 16.85], [4.242, 9.948, 20.66], [5.49, 6.446, 22.244], [6.963, 6.447, 20.853], [4.242, 6.45, 20.659], [8.396, 4.75, 18.957], [8.438, 6.709, 16.799], [1.384, 8.198, 22.667], [0.274, 3.122, 16.433], [3.036, 1.129, 19.111], [9.632, 3.039, 18.467], [5.588, 1.176, 19.029], [4.141, 2.131, 14.988], [1.384, 1.197, 22.667], [0.508, 6.364, 16.603], [6.635, 4.696, 22.665], [5.532, 8.36, 18.712], [10.734, 1.193, 18.29], [6.02, 5.975, 17.618], [8.717, 8.464, 13.321], [5.136, 0.746, 15.161], [10.58, 9.743, 16.644], [9.633, 6.473, 15.477], [3.581, 3.897, 13.18], [8.017, 1.243, 13.991], [7.883, 9.891, 17.23], [2.624, 9.962, 13.876], [9.734, 2.794, 10.129], [0.435, 4.667, 18.582], [2.542, 8.432, 14.961], [4.331, 8.207, 14.738], [9.959, 7.963, 14.559], [10.318, 9.727, 14.924], [3.331, 4.569, 15.65], [7.118, 1.547, 12.564], [1.882, 4.106, 12.842], [4.377, 9.979, 14.221], [2.611, 2.722, 17.299]]}, "run_times": ["melt and quench of 2 cells with the learned potential PET-MAD, 64 runs (164 atoms): 2,243 to 5,578 s each on 4 vCPUs (AMD EPYC, Intel Xeon).", "r²SCAN relaxation, 128 runs (164 atoms): 92 to 671 s each on 16 vCPUs (AMD EPYC, Intel Xeon).", "HSE06 single point, 4 runs (164 atoms): 344 to 856 s each on 16 vCPUs (AMD EPYC, Intel Xeon)."]}